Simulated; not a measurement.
{"formula": "Cs4FeO3", "space_group": "P-1", "property": "Bader charges", "method": {"name": "r²SCAN+U+rVV10 (U = 2.5 eV on Fe), with Bader's analysis of the density", "program": "our DFT code", "known_error": "In our tests on over 100 crystals, our DFT code's and VASP's mean charges of an element differed by 0.01 e in the median, and by about 0.3 e at most, in perchlorates, where our DFT code's match a calculation with all the electrons."}, "notes": ["A Bader charge is not an oxidation state: in a salt it's usually smaller, and in an alloy it also counts how the atoms share the space.", "Our own script averages the atoms' charges, and gives any maximum of the density on a bond between two like atoms of a non-metal or metalloid to those atoms.", "The remaining notes are on the crystal's structure and ground state.", "In our tests on oxides, the gap in r²SCAN with a U missed measured ones by 0.5 eV on average, and was about as often too wide as too narrow.", "r²SCAN+U+rVV10 can choose the wrong magnetic order, or give one to a crystal that really has none."], "structure": {"cell": {"a": 7.01, "b": 7.041, "c": 9.848, "alpha": 80.99, "beta": 71.12, "gamma": 64.21}, "sites": [["Cs", "2i", 0.0193, 0.2579, 0.4069], ["Cs", "2i", 0.207, 0.2025, 0.0099], ["Cs", "2i", 0.2661, 0.6498, 0.1477], ["Cs", "2i", 0.4442, 0.2134, 0.6191], ["Fe", "2i", 0.3136, 0.7965, 0.7638], ["O", "2i", 0.1309, 0.0193, 0.6666], ["O", "2i", 0.2664, 0.551, 0.8271], ["O", "2i", 0.4471, 0.1769, 0.206]], "relaxed_in": "r²SCAN+U+rVV10 (U = 2.5 eV on Fe)", "starting_structure": "a calculated one from the Materials Project"}, "values": {"mean_charges_e": {"Cs": 0.76, "Fe": 1.13, "O": -1.39}, "mean_basin_volumes_Å3": {"Cs": 34.1, "Fe": 16.1, "O": 18.1}}, "ground_state": {"method": "r²SCAN+U+rVV10", "program": "our DFT code", "energy_above_hull_meV_per_atom": 0, "magnetic_order": "antiferromagnetic"}, "run_times": {"this_property": ["Our DFT code, r²SCAN+U+rVV10 single point with Bader charges (32 atoms, 60 k-points, spin-polarised): 2.1 min on 16 vCPUs (AMD EPYC)."]}}